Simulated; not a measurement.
{"formula": "AcIrZn", "space_group": "P6_3/mmc", "property": "orbital make-up of the electronic states", "method": {"name": "r²SCAN, with Löwdin's projections of the states", "program": "our DFT code", "known_error": "In our tests on 61 crystals, our DFT code and VASP agreed within 0.05 eV on a centre and 1 point on a share nine times in ten, but another choice of orbitals often changes a share by 10 to 60% of itself, and typically moves a centre by 0.1 eV, or by 0.3 for an early metal's d and 0.7 for a metal's p."}, "notes": ["Our DFT code projects the states on free atoms' orbitals, made orthogonal by Löwdin's method, and our own script averages over energy, so counts and shares are approximate.", "A shell's centre is the mean energy of the middle 80% of its filled states, over all its element's atoms, and its marks are the means around their 10% and 90% points. Its count includes its share of the bonds, so a formally empty shell has one too.", "In our tests against measurement (in arXiv:1505.05245 and arXiv:2007.11150), r²SCAN put the d states of Zn and Cd 1.6 to 3.2 eV too high.", "Energies are from the Fermi level, and states are counted down to −12 eV, or −17 for Ac 6d and Zn 3d. A shell may have gaps between its marks, so its centre is a mean and needn't be a level. Weight in a distant band can pull a mark far out, and the centre too.", "Densities of states are of both spins, and are converged to about 5%, except beside narrow peaks and in dips. Those at the Fermi level are averaged over about 0.1 eV, so beside a steep edge they take in its tail.", "The rest of the states lies in shells that aren't named, such as most elements' outer s, or in no orbital, as between the atoms. Most metals' empty p shells aren't projected on, so their neighbours' counts and shares take in part of that weight.", "The d shell of Ac is wide enough to take in part of the neighbours' states, so its weight in the filled states and at the Fermi level can be too high.", "The f shell of Ac is empty in the free atom, so its count is mixed in from other states, and its weight in the filled states and at the Fermi level depends much on the projection.", "These states are calculated without spin–orbit coupling, which would split Ir 5d."], "caution": "The crystal's structure or ground state is in some doubt; see the notes after the results.", "structure": {"cell": {"a": 4.392, "c": 8.446}, "sites": [["Ac", "2a", 0, 0, 0], ["Ir", "2c", "1/3", "2/3", 0.25], ["Zn", "2d", "1/3", "2/3", 0.75]], "relaxed_in": "r²SCAN", "starting_structure": "a calculated one from the Alexandria database"}, "values": {"filled_shells": {"Ac 6d": {"electrons_per_atom": 2.3, "centre_eV": -2.97, "lower_mark_eV": -6.0, "upper_mark_eV": -0.7}, "Ac 5f": {"electrons_per_atom": 0.5, "centre_eV": -2.45, "lower_mark_eV": -5.4, "upper_mark_eV": -0.6}, "Ir 5d": {"electrons_per_atom": 8.3, "centre_eV": -2.26, "lower_mark_eV": -3.6, "upper_mark_eV": -1.3}, "Zn 3d": {"electrons_per_atom": 9.9, "centre_eV": -7.46, "lower_mark_eV": -7.6, "upper_mark_eV": -7.3}}, "states_at_the_fermi_level_per_eV_per_atom": 0.56, "mean_states_per_eV_per_atom_in_ranges_from_the_fermi_level": {"−1.5 to 0 eV": 0.43, "−0.3 to 0 eV": 0.33, "0 to 0.3 eV": 0.69, "0 to 1.5 eV": 0.75}, "shares_at_the_fermi_level_percent": {"Ac 6d": 48, "Ir 5d": 19, "Ac 5f": 7, "Zn 3d": 1, "the rest": 26}, "states_at_the_fermi_level_per_eV_per_atom_of_its_element": {"Ac 6d": 0.8, "Ac 5f": 0.11, "Ir 5d": 0.31, "Zn 3d": 0.011}}, "ground_state": {"method": "r²SCAN", "program": "our DFT code", "energy_above_hull_meV_per_atom": 0, "magnetic_order": "none"}, "notes_on_the_results": {"notes": ["Within 1.5 eV of the Fermi level the density of states, per eV and atom and averaged over about 0.1 eV, is highest (1.03) at +1.30 eV. Within 1.5 eV of the Fermi level it is lowest (0.28) at −0.25 eV.", "The remaining notes are on the crystal's structure and ground state.", "Learned potentials relaxed some other structures of this formula and put them higher, and DFT didn't calculate them, so one may still be lower."]}, "run_times": {"this_property": ["Our DFT code, r²SCAN single point with density of states (6 atoms, 405 k-points, 2,312-point k-mesh for the density of states): 56 s on 4 vCPUs (Intel Xeon)."]}}